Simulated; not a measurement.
{"formula": "Li2CaRuCl8", "space_group": "P-1", "property": "electric field gradients and quadrupole couplings", "method": {"name": "r²SCAN+rVV10", "program": "dft", "known_error": "In our tests on 74 crystals, none a known magnet or with a U, 83 quadrupole couplings lay typically 10% from the measured ones, but small ones can be far off, and in four salts with nearly degenerate d orbitals Fe's Mössbauer splittings were mostly 1.6 to 3 times too large."}, "notes": ["The gradients are for atoms at rest. Vzz is the tensor's principal value of largest size. A coupling is the size of eQVzz/h, for the isotope's tabulated quadrupole moment Q (Stone, IAEA, INDC(NDS)-0833, 2021). A site's number counts its element's sites in the structure's order.", "The gradients are those of the magnetic state, whose order, uneven filling of the orbitals or slight distortion can give a site a gradient or an asymmetry that the structure's symmetry forbids. Where it makes a site's atoms differ, the largest is given. An NQR line leaves out the hyperfine field of that order, which would split it.", "The remaining notes are on the crystal's structure and ground state.", "Without a U, the gap in r²SCAN+rVV10 of a compound with moments on an open d shell can be several times too narrow.", "r²SCAN+rVV10 can choose the wrong magnetic order, or give one to a crystal that really has none."], "caution": "Some of these results are doubtful; see the notes after them.", "structure": {"cell": {"a": 6.22, "b": 6.309, "c": 7.736, "alpha": 69.71, "beta": 87.72, "gamma": 77.86}, "sites": [["Li", "2i", 0.456, 0.3318, 0.191], ["Ca", "1a", 0, 0, 0], ["Ru", "1b", 0, 0, 0.5], ["Cl", "2i", 0.0852, 0.2582, 0.2114], ["Cl", "2i", 0.1323, 0.2157, 0.6506], ["Cl", "2i", 0.3429, 0.7696, 0.5228], ["Cl", "2i", 0.4043, 0.7336, 0.0727]], "relaxed_in": "r²SCAN+rVV10", "starting_structure": "a calculated one from the Alexandria database"}, "values": {"sites": {"Li": {"Vzz_1e21_V_per_m2": 0.057, "asymmetry": 0.86, "isotope": "7Li", "quadrupole_coupling_size_MHz": 0.055, "highest_NQR_line_MHz": 0.031}, "Ca": {"Vzz_1e21_V_per_m2": 3.11, "asymmetry": 0.62, "isotope": "43Ca", "quadrupole_coupling_size_MHz": 3.07, "highest_NQR_line_MHz": 0.63}, "Ru": {"Vzz_1e21_V_per_m2": 15.3, "asymmetry": 0.49, "isotope": "101Ru", "quadrupole_coupling_size_MHz": 170, "highest_NQR_line_MHz": 48.9}, "Cl1": {"Vzz_1e21_V_per_m2": 16.7, "asymmetry": 0.13, "Vzz_axis": "towards a neighbouring Ru", "isotope": "35Cl", "quadrupole_coupling_size_MHz": 33.0, "highest_NQR_line_MHz": 16.6}, "Cl2": {"Vzz_1e21_V_per_m2": 17.7, "asymmetry": 0.07, "Vzz_axis": "towards a neighbouring Ru", "isotope": "35Cl", "quadrupole_coupling_size_MHz": 35.0, "highest_NQR_line_MHz": 17.5}, "Cl3": {"Vzz_1e21_V_per_m2": 15.9, "asymmetry": 0.18, "Vzz_axis": "towards a neighbouring Ru", "isotope": "35Cl", "quadrupole_coupling_size_MHz": 31.5, "highest_NQR_line_MHz": 15.8}, "Cl4": {"Vzz_1e21_V_per_m2": 2.33, "asymmetry": 0.81, "Vzz_axis": "at 57° to its shortest bond (to Li)", "isotope": "35Cl", "quadrupole_coupling_size_MHz": 4.6, "highest_NQR_line_MHz": 2.54}}}, "ground_state": {"method": "r²SCAN+rVV10", "program": "dft", "energy_above_hull_meV_per_atom": 49, "magnetic_order": "antiferromagnetic"}, "notes_on_the_results": {"notes": ["By Löwdin's projections, Cl1's p orbital along the axis of Vzz holds 1.63 electrons, and the two across it 1.91 each on average; Cl2's p orbital along the axis of Vzz holds 1.60 electrons, and the two across it 1.89 each on average; Cl3's p orbital along the axis of Vzz holds 1.61 electrons, and the two across it 1.88 each on average. These counts move charge from anions to cations, so they compare only between sites with like neighbours, and to about 0.03 electron. In our tests such counts followed large changes of a gradient, but not always those of about 10%.", "Where the asymmetry is near 1, Vzz's sign and axis say little.", "The remaining notes are on the crystal's structure and ground state.", "The ground state leaves out spin–orbit coupling, which is strong on Ru, and can change or remove the moments, and with them the order and any gap."]}, "run_times": {"this_property": ["r²SCAN+rVV10 single point with electric field gradients (24 atoms, 72 k-points, spin-polarised): 68 s on 16 vCPUs (Intel Xeon).", "r²SCAN+rVV10 single point (24 atoms, 72 k-points, spin-polarised): 1.9 min on 16 vCPUs (Intel Xeon).", "Together these used 48 vCPU-minutes."]}}